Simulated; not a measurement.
{"formula": "Co2AgZn3", "space_group": "Cmmm", "property": "magnetic ground state among collinear orders", "method": {"name": "r²SCAN", "program": "dft", "known_error": "On metals of V to Ni other than oxides and halides in our tests, it told rightly whether a magnet has a net moment or is an antiferromagnet in 82 of 96, made strong magnets' net moments 14% too large on average, and gave moments to 13 of 22 that have no magnetic order. Its competing phases and elements may have used any of our builds. Put on one zero, their energies agreed within 0.13 meV per atom in nine of ten, but about one magnetic run in fifty ended in another state."}, "notes": ["The moments are spins alone, and a site's is that within a sphere whose radius is about 0.4 of its atom's shortest bond.", "A label such as Zn2 counts that element's sites, in the structure's order.", "The polarisation is averaged over about 0.1 eV.", "Moments that are too large can reverse the polarisation's sign, as they do in iron.", "r²SCAN puts the magnetic metals Cr, Fe and Co too low in energy beside many of their compounds, so one that has been made can seem unstable, most of all where that element is among its competing phases.", "In our tests r²SCAN made most magnetic metals' net moments too large, a few by over half. A weak moment can be several times too large, and even a large one may not be real."], "caution": "Some of these results are doubtful; see the notes after them.", "values": {"magnetic_order": "ferromagnetic", "kind_of_order_is_decided_in_this_method": false, "net_moment_μB_per_formula_unit": 3.05, "magnetisation_T": 0.45, "site_moments_μB": {"Co": 1.65, "Zn2": -0.03}, "spin_polarisation_at_fermi_level_percent": 20, "list_of_orders_from_another_structure_or_filling": [{"order": "spins opposed in all of the Co–Co pairs at 2.95 Å, half at 3.13 Å and none at 4.06 Å", "energy_meV_per_magnetic_atom": -127}, {"order": "spins opposed in all of the Co–Co pairs at 2.95 Å, half at 3.13 Å and all at 4.06 Å", "energy_meV_per_magnetic_atom": -117}, {"order": "spins opposed in all of the Co–Co pairs at 2.95 Å, all at 3.13 Å and all at 4.06 Å", "energy_meV_per_magnetic_atom": -110}, {"order": "spins opposed in all of the Co–Co pairs at 2.95 Å, all at 3.13 Å and none at 4.06 Å", "energy_meV_per_magnetic_atom": -97}, {"order": "parallel spins", "energy_meV_per_magnetic_atom": 0}]}, "structure": {"cell": {"a": 3.848, "b": 11.674, "c": 3.552}, "sites": [["Co", "4i", 0, 0.3311, 0], ["Ag", "2a", 0, 0, 0], ["Zn", "2c", 0.5, 0, 0.5], ["Zn", "4j", 0, 0.1753, 0.5]], "relaxed_in": "r²SCAN", "starting_structure": "a guess, made by putting other elements into a known structure and scaling its cell"}, "ground_state": {"method": "r²SCAN", "program": "dft", "energy_above_hull_meV_per_atom": 100}, "notes_on_the_results": {"notes": ["Opposed spins lay about as low or lower in the rougher runs, and that order may not have been relaxed in the structure by which parallel spins then gained, so the kind of order isn't decided.", "By their coarse meshes of k-points, the list's energies can be several meV off.", "The crystal's relaxation moved far from the starting structure.", "This is the lowest state found from 13 collinear starts. The list's distances and energies, per Co, are from rougher runs with fewer k-points, on the structure to which parallel spins first relaxed. With the two compared states relaxed and with the full k-points, the lowest of them no longer lies lower. One opposed order ends in a cell of another shape, which differs from this one by a strain of up to 17%, and lies 52 meV per Co above this state. That isn't a coupling of the spins. The list leaves out further states, from −89 up.", "Parallel spins gain 184 meV per Co by a distortion that changes the crystal's symmetry, to which an opposed order led.", "The list is from before parallel spins gained 184 meV per Co, so its differences hold much of that gain, and aren't couplings of the spins."]}}